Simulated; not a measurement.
{"formula": "Cs2LiPbBr5", "space_group": "Cmc2_1", "property": "Bader charges", "method": {"name": "r²SCAN+rVV10, with Bader's analysis of the density", "program": "our DFT code", "known_error": "In our tests on over 100 crystals, our DFT code's and VASP's mean charges of an element differed by 0.01 e in the median, and by about 0.3 e at most, in perchlorates, where our DFT code's match a calculation with all the electrons."}, "notes": ["Sites are numbered by element in the order of the structure's list, and are given only where an element's atoms differ by 0.05 e or more.", "A Bader charge is not an oxidation state: in a salt it's usually smaller, and in an alloy it also counts how the atoms share the space.", "Our own script averages the atoms' charges, and gives any maximum of the density on a bond between two like atoms of a non-metal or metalloid to those atoms.", "The values leave out spin–orbit coupling.", "The remaining notes are on the crystal's structure and ground state.", "Without spin–orbit coupling, the gap in r²SCAN+rVV10 of a halide of Tl or Pb is typically about 10% too narrow.", "With spin–orbit coupling a gap in r²SCAN+rVV10 is usually too narrow, so it needn't be nearer the real one than the gap without."], "structure": {"cell": {"a": 4.566, "b": 20.52, "c": 14.052}, "sites": [["Cs", "4a", 0, 0.104, 0], ["Cs", "4a", 0, 0.127, 0.38], ["Li", "4a", 0, 0.439, 0.2362], ["Pb", "4a", 0, 0.2102, 0.6703], ["Br", "4a", 0, 0.0596, 0.6471], ["Br", "4a", 0, 0.2806, 0.0278], ["Br", "4a", 0, 0.3138, 0.3137], ["Br", "4a", 0, 0.3514, 0.6867], ["Br", "4a", 0, 0.499, 0.3858]], "relaxed_in": "r²SCAN+rVV10", "starting_structure": "a calculated one from the Alexandria database"}, "values": {"mean_charges_e": {"Cs": 0.84, "Li": 0.9, "Pb": 1.19, "Br": -0.75}, "charges_of_unlike_sites_e": {"Br1": -0.81, "Br2": -0.68, "Br3": -0.72, "Br4": -0.71, "Br5": -0.84}, "mean_basin_volumes_Å3": {"Cs": 38.4, "Li": 4.2, "Pb": 25.6, "Br": 44.0}}, "ground_state": {"method": "r²SCAN+rVV10", "program": "our DFT code", "energy_above_hull_meV_per_atom": 21, "magnetic_order": "none"}, "run_times": {"this_property": ["Our DFT code, r²SCAN+rVV10 single point with Bader charges (18 atoms, 81 k-points): 26 s on 16 vCPUs (Intel Xeon)."]}}